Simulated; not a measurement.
{"formula": "Ca2NiIrO6", "space_group": "C2/m", "property": "Mössbauer parameters", "of": {"nucleus": "193Ir"}, "method": {"name": "r²SCAN", "program": "dft", "known_error": "These runs use the DFT code's usual PAW data, as the ground state did."}, "notes": ["The hyperfine field rests on the calculated magnetic order, leaves out its orbital and dipolar parts, which can be as large, and isn't given as a value. It has hardly been tested at this nucleus, and may be several times off.", "Spin–orbit coupling is left out, which can move the gradients at and beside Ir. In our tests it moved some heavy elements' by next to nothing, and Bi's in Bi₂Se₃ by over half.", "The gradients are those of the magnetic state, whose order, uneven filling of the orbitals or slight distortion can give a site a gradient or an asymmetry that the structure's symmetry forbids.", "The gradient at Ir depends on how its open d shell is filled, which spin–orbit coupling, left out here, can change. In our tests on four salts of Fe with nearly degenerate d orbitals, the splittings were mostly 1.6 to 3 times too large.", "Where the asymmetry is near 1, the signs and Vzz's axis say little.", "The remaining notes are on the crystal's structure and ground state.", "With spin–orbit coupling a gap in r²SCAN+U is usually too narrow, so it needn't be nearer the real one than the gap without.", "The magnetic orders were compared without spin–orbit coupling, which is strong on Ir, and can change which is lowest.", "r²SCAN+U can choose the wrong magnetic order, or give one to a crystal that really has none."], "caution": "The crystal's structure or ground state is in some doubt; see the notes after the results.", "structure": {"cell": {"a": 9.39, "b": 5.426, "c": 5.494, "beta": 125.26}, "sites": [["Ca", "4i", 0.2498, 0, 0.7338], ["Ni", "2a", 0, 0, 0], ["Ir", "2d", 0, 0.5, 0.5], ["O", "4i", 0.2593, 0, 0.1606], ["O", "8j", 0.0548, 0.254, 0.3132]], "relaxed_in": "r²SCAN+U (U = 2.4 eV on Ni)", "starting_structure": "a calculated one from the Alexandria database"}, "values": {"sites": {"Ir": {"isomer_shift_mm_per_s": 0.75, "quadrupole_splitting_mm_per_s": 0.43, "Vzz_1e21_V_per_m2": 2.51, "asymmetry": 0.85, "Vzz_axis": "along b", "contact_hyperfine_field_T": null}}}, "ground_state": {"method": "r²SCAN+U", "program": "dft", "energy_above_hull_meV_per_atom": 26, "magnetic_order": "antiferromagnetic"}, "notes_on_the_results": {"notes": ["The parameters are for atoms at rest. Velocities are for the γ ray of 73 keV. They are calculated without the U, on the structure and in the magnetic order that r²SCAN+U gave. The splitting has the sign of eQVzz, for the ground level's tabulated quadrupole moment Q of +751 mb (Stone, IAEA, INDC(NDS)-0833, 2021).", "At Ir the calculation gives a contact hyperfine field of size 83.8 T.", "By Löwdin's projections in the DFT code, Ir's d orbitals hold 6.58 electrons, and dxy + dx²−y² − (dxz + dyz)/2 − dz² is −0.01, with z along the axis of Vzz. These counts move charge from anions to cations, so they compare only between sites with like neighbours, and to about 0.03 electron. A positive imbalance makes Vzz more positive, but uneven p orbitals, which aren't counted, often outweigh it.", "The isomer shift is against Ir metal, from the density at the nucleus by a straight line that is fitted to the measured shifts of 7 sites. So few sites make the known error itself unsure, and five of them are complex ions, which we calculated in salts of our own choice.", "The remaining notes are on the crystal's structure and ground state.", "The crystal lies 26 meV per atom above another structure of this formula, one from the Materials Project in space group P2_1/c.", "In its magnetic order, a distortion shifts atoms by up to 0.03 Å, which is averaged out in the structure that is given.", "The crystal has moments on Ir, which has no U, and in our tests on such compounds the gap in r²SCAN+U was typically a third of HSE06's."]}, "run_times": {"this_property": ["r²SCAN single point with electric field gradients (20 atoms, 196 k-points, spin-polarised): 5.2 min on 4 vCPUs (Intel Xeon).", "r²SCAN single point (20 atoms, 48 k-points, spin-polarised): 20 s on 4 vCPUs (AMD EPYC).", "r²SCAN single point (20 atoms, 196 k-points, spin-polarised): 30 s on 16 vCPUs (AMD EPYC).", "r²SCAN single point (20 atoms, 196 k-points, spin-polarised): 83 s on 16 vCPUs (AMD EPYC).", "Together these used 52 vCPU-minutes."]}}